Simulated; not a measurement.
{"formula": "Hf3TiZn12", "space_group": "P4/mmm", "property": "magnetic ground state among collinear orders", "method": {"name": "r²SCAN", "program": "dft", "known_error": "On metals with no moment on V to Ni or in an f shell in our tests, it told rightly whether a magnet has a net moment or is an antiferromagnet in 4 of 7, gave moments to 7 of 18 that have no magnetic order, and made weak magnets' moments several times too large. Its competing phases and elements may have used any of our builds. Put on one zero, their energies agreed within 0.13 meV per atom in nine of ten, but about one magnetic run in fifty ended in another state."}, "notes": ["The moments are spins alone, and a site's is that within a sphere whose radius is about 0.4 of its atom's shortest bond.", "A label such as Hf1 counts that element's sites, in the structure's order.", "The values with spin–orbit coupling rest on a further run, with no atom moved and the spins started along c. All the others leave it out."], "caution": "Some of these results are doubtful; see the notes after them.", "structure": {"cell": {"a": 3.993, "c": 15.712}, "sites": [["Hf", "1a", 0, 0, 0], ["Hf", "2g", 0, 0, 0.2541], ["Ti", "1b", 0, 0, 0.5], ["Zn", "1c", 0.5, 0.5, 0], ["Zn", "1d", 0.5, 0.5, 0.5], ["Zn", "2h", 0.5, 0.5, 0.2531], ["Zn", "4i", 0, 0.5, 0.1269], ["Zn", "4i", 0, 0.5, 0.3809]], "relaxed_in": "r²SCAN", "starting_structure": "a calculated one from the Alexandria database"}, "values": {"magnetic_order": "antiferromagnetic", "kind_of_order_is_decided_in_this_method": true, "net_moment_μB_per_formula_unit": 0.0, "site_moments_μB": {"Hf1": [0.08, -0.08], "Hf2": [0.13, -0.13], "Ti": [0.72, -0.72]}, "with_spin_orbit": {"sizes_of_spin_moments_μB": {"Ti": 0.73}}, "without_it_on_the_same_k_points": {"sizes_of_spin_moments_μB": {"Ti": 0.72}}, "list_of_orders": [{"order": "the ground state's order (spins opposed in all of the Ti–Ti pairs at 3.99 Å and none at 15.74 Å)", "energy_meV_per_magnetic_atom": -17.4}, {"order": "spins opposed in all of the Ti–Ti pairs at 3.99 Å and all at 15.74 Å", "energy_meV_per_magnetic_atom": -6.4}, {"order": "spins opposed in half of the Ti–Ti pairs at 3.99 Å and none at 15.74 Å (0.4 μB on Ti)", "energy_meV_per_magnetic_atom": -3.4}, {"order": "no moments", "energy_meV_per_magnetic_atom": 0}]}, "ground_state": {"method": "r²SCAN", "program": "dft", "energy_above_hull_meV_per_atom": 28}, "notes_on_the_results": {"notes": ["By their coarse meshes of k-points, the list's energies can be several meV off.", "Spins are opposed in all of the Ti–Ti pairs at 3.99 Å and in none at 5.65 Å. The spins form alternating (110) layers, 2.8 Å apart. Only some starts reach its moments, and DFT often gives such a metal moments that the real one lacks, so this one's may not be real.", "This is the lowest state found from nine collinear starts. The list's distances and energies, per Ti, are from rougher runs with fewer k-points, on the structure relaxed from parallel spins. With the two compared states relaxed and with the full k-points, this state lies 17.2 meV per Ti below the state without moments."]}}